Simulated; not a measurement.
{"formula": "Cs2CdBr4", "space_group": "P2_1/c", "property": "effective masses", "method": {"name": "r²SCAN+rVV10 without spin–orbit coupling or phonons, as the bare bands' conductivity masses, averaged over each edge's carriers at 300 K", "program": "The DFT code and BoltzTraP2 26.3.1", "known_error": "In our tests against HSE06 with spin–orbit coupling, r²SCAN's mean masses were 8% off for the electrons of 12 semiconductors and 13% off for the holes of nine, which were mostly too light."}, "notes": ["A carrier's mass is the harmonic mean over directions.", "The distance to the next band is the least at one k-point, among the states within 0.1 eV of the edge.", "The remaining notes are on the crystal's structure and ground state.", "The gap of a halide in r²SCAN+rVV10 is typically 25 to 35% too narrow, by our tests."], "caution": "The crystal's structure or ground state is in some doubt; see the notes after the results.", "values": {"electron_mass_mₑ": 0.45, "electron_masses_by_direction_mₑ": {"along b": 0.43, "at 2° from the normal to the bc plane": 0.46, "at 2° from c": 0.47}, "electron_density_of_states_mass_mₑ": 0.44, "effective_density_of_conduction_states_at_300_K_per_cm3": 7.3e+18, "conduction_bottom_at": "Γ", "distance_to_the_next_conduction_band_eV": 0.5, "hole_mass_mₑ": 2.6, "hole_masses_by_direction_mₑ": {"at 2° from a": 0.94, "along b": 16, "at 2° from the normal to the ab plane": 25}, "hole_density_of_states_mass_mₑ": 4.5, "effective_density_of_valence_states_at_300_K_per_cm3": 2.4e+20, "valence_top_at": "Γ", "distance_to_the_next_valence_band_eV": 0.0}, "structure": {"cell": {"a": 7.709, "b": 10.191, "c": 15.811, "beta": 117.85}, "sites": [["Cs", "4e", 0.0537, 0.0114, 0.3263], ["Cs", "4e", 0.3762, 0.1152, 0.1088], ["Cd", "4e", 0.3315, 0.7202, 0.0741], ["Br", "4e", 0.1167, 0.6683, 0.4097], ["Br", "4e", 0.2219, 0.6896, 0.6952], ["Br", "4e", 0.3278, 0.0324, 0.5842], ["Br", "4e", 0.3201, 0.1817, 0.8682]], "relaxed_in": "r²SCAN+rVV10", "starting_structure": "a calculated one from the Materials Project"}, "ground_state": {"method": "r²SCAN+rVV10", "program": "dft", "energy_above_hull_meV_per_atom": 21, "magnetic_order": "none"}, "notes_on_the_results": {"notes": ["The remaining notes are on the crystal's structure and ground state.", "Another structure of this formula, one built by analogy with a form of Cs₂CdCl₄, in space group I4/mmm, lies 15 meV per atom below the crystal."]}, "run_times": {"this_property": ["r²SCAN+rVV10 single point with band energies, 6 runs (28 atoms, 12 k-points): from 21 s (bands at 20 k-points) to 2.4 min (bands at 320 k-points) on 16 vCPUs (AMD EPYC), summing to 8.5 min.", "BoltzTraP2, band interpolation and Boltzmann transport (28 atoms, 16 bands, 413 irreducible k-points): 7 s on 4 vCPUs (AMD EPYC).", "Together these used 2.3 vCPU-hours."]}}